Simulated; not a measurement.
{"formula": "CrMn2Ir", "space_group": "P4/mmm", "property": "relaxed structure and formation energy", "method": {"name": "r²SCAN", "program": "dft", "known_error": "On magnetic metals in our tests, it missed measured formation enthalpies by 0.08 eV per atom and volumes by 2% on average. Its competing phases and elements may have used any of our builds. Put on one zero, their energies agreed within 0.13 meV per atom in nine of ten, but about one magnetic run in fifty ended in another state."}, "notes": ["A learned potential took the relaxation's first steps, and DFT finished it. No distortion of lower symmetry was looked for, except any that an order of spins or orbitals brings, so the crystal may be unstable against one.", "The values with spin–orbit coupling rest on a further run, with no atom moved and the spins started along c. All the others leave it out.", "In our tests the cohesive energies of 22 transition metals missed by 0.4 eV per atom on average, and a compound carries its elements' errors in proportion.", "The states at the Fermi level are averaged over about 0.1 eV.", "The formation energy is relative to antiferromagnetic bcc Cr, antiferromagnetic δ-Mn (lower in r²SCAN than its usual form) and fcc Ir.", "r²SCAN puts the magnetic metals Cr, Fe and Co too low in energy beside many of their compounds, so one that has been made can seem unstable, most of all where that element is among its competing phases. In our tests, the formation energies of CoSb, Co₂P, Zr₂Co, HfCo₂, FeGe, FeSi and Cr₃Si lay about 0.1 to 0.2 eV per atom above measured ones, but those of Pt's alloys with Cr or Fe (CrPt₃, FePt, FePt₃ and Fe₃Pt) lay about as far below.", "r²SCAN can give a metal moments that are too large, or that the real one lacks, and can choose the wrong order.", "r²SCAN's large moments on Mn made several metals' volumes over 5% too large in our tests."], "caution": "Some of these results are doubtful; see the notes after them.", "structure": {"cell": {"a": 4.133, "c": 3.282}, "sites": [["Cr", "1a", 0, 0, 0], ["Mn", "2e", 0, 0.5, 0.5], ["Ir", "1c", 0.5, 0.5, 0]], "relaxed_in": "r²SCAN", "before_relaxation": {"source": "a calculated one from the Alexandria database", "space_group": "P4/mmm", "cell": {"a": 3.717, "c": 3.669}, "sites": [["Cr", "1a", 0, 0, 0], ["Mn", "2e", 0, 0.5, 0.5], ["Ir", "1c", 0.5, 0.5, 0]]}}, "values": {"formation_energy_eV_per_atom": -0.345, "energy_above_hull_meV_per_atom": 7, "cohesive_energy_eV_per_atom": 4.61, "band_gap_eV": 0.0, "states_at_fermi_level_per_eV_per_atom": 0.31, "unenhanced_sommerfeld_coefficient_mJ_per_K2_per_mol_of_atoms": 0.73, "density_g_per_cm3": 10.49, "volume_Å3_per_atom": 14.01, "magnetic_order": "ferrimagnetic", "kind_of_order_is_decided_in_this_method": true, "net_moment_μB_per_formula_unit": 4.55, "formation_energy_with_spin_orbit_eV_per_atom": -0.338, "band_gap_with_spin_orbit_eV": 0.0, "states_at_fermi_level_with_spin_orbit_per_eV_per_atom": 0.33, "dimensions_of_bonding": 3, "is_polar": false, "nearest_neighbours_Å": {"Cr–Mn": 2.64, "Mn–Ir": 2.64}, "neighbours": {"Cr": "8 Mn at 2.64 Å and 4 Ir at 2.92 Å", "Mn": "4 Cr at 2.64 Å, 4 Ir at 2.64 Å and 4 Mn at 2.92 Å", "Ir": "8 Mn at 2.64 Å and 4 Cr at 2.92 Å"}, "shortest_distances_of_other_pairs_Å": {"Cr–Cr": 3.28, "Ir–Ir": 3.28}, "lowest_mixture_of_other_formulas": [{"formula": "Mn2Ir", "space_group": "Cmmm", "share_of_atoms": 0.75, "formation_energy_eV_per_atom": -0.42, "structure_is_from": "our own calculations"}, {"formula": "Cr", "share_of_atoms": 0.25}], "energy_above_that_mixture_meV_per_atom": -30}, "notes_on_the_results": {"notes": ["The hull is built from a list of measured and predicted phases of these elements, in the same method. Most of those were relaxed by a learned potential and then loosely by DFT, which in a few left the potential's cell as it was. Where a further search of such a phase's structure and magnetic order ended lower and lowers the hull, that result counts.", "The crystal's relaxation moved far from the starting structure.", "The crystal lies 7 meV per atom above another structure of this formula, one built by analogy with a form of CrMn₂Co, in space group Fm-3m. That structure has a formation energy of −0.352 eV per atom and 14.1 Å³ per atom, and is listed with 4 atoms in its primitive cell. On its own mesh of k-points, that structure's gap is zero in r²SCAN."]}, "run_times": {"relaxation_and_ground_state": ["The learned potential PET-OMat, first guess at the structure, which DFT may not use (4 atoms): 11 s on 4 vCPUs (AMD EPYC).", "r²SCAN single point, 2 runs (4 atoms, spin-polarised): 55 s (180 k-points) and 1.8 min (864 k-points, light settings) on 4 vCPUs (AMD EPYC).", "r²SCAN relaxation, 2 runs (4 atoms, 686 k-points, spin-polarised): 11 s (2 steps) and 22 s (8 steps) on 4 vCPUs (AMD EPYC).", "r²SCAN relaxation, 5 runs (spin-polarised): from 8 s (8 atoms, 360 k-points, 3 steps) to 22 s (4 atoms, 3,584 k-points, 5 steps) on 16 vCPUs (AMD EPYC), summing to 72 s.", "r²SCAN single point, 13 runs (spin-polarised): from 8 s (4 atoms, 768 k-points, light settings) to 25 s (8 atoms, 432 k-points, light settings) on 4 vCPUs (AMD EPYC), summing to 3.2 min.", "r²SCAN single point (8 atoms, 384 k-points, spin-polarised, light settings): 8 s on 16 vCPUs (AMD EPYC).", "r²SCAN single point with band energies (4 atoms, 3,584 k-points, bands at 333 k-points, spin-polarised): 10 s on 16 vCPUs (AMD EPYC).", "r²SCAN single point with density of states (4 atoms, 2,662 k-points, spin-polarised): 26 s on 4 vCPUs (AMD EPYC).", "r²SCAN+SOC single point with density of states (4 atoms, 2,662 k-points): 19 s on 16 vCPUs (AMD EPYC).", "Together these used 57 vCPU-minutes."]}}